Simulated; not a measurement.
{"formula": "Ba3Bi2TeO9", "space_group": "P-3c1", "property": "the gap and the moments in a hybrid functional", "method": {"name": "a hybrid functional, starting from the crystal as relaxed in r²SCAN", "program": "dft", "settings": {"hybrid": "PBE0"}, "run_in": "PBE0", "as_run": ["The DFT code calculated the crystal as relaxed in r²SCAN, with no atom moved, in PBE0, which has 25% exact exchange at every range, with the rest of exchange and correlation from PBE."], "in_general": "Bands and any moments are made self-consistent in the hybrid from the ground state's magnetic order, with atoms held and without spin–orbit coupling. The less a crystal screens, the more exact exchange it needs. In our tests against 125 nonmagnetic solids' measured gaps, HSE06 was mostly nearer where PBE0 gave under 5 eV, which averaged 0.5 too wide. PBE0 was nearer above. Beyond 6.5 eV both fell short. The DFT code gives the levels and the moments, and our own scripts find the band edges among them.", "caveats": ["Spin–orbit coupling, which is left out, may narrow this gap. In our tests on 266 insulators with bismuth, pooled over methods from PBE and r²SCAN to hybrids and G₀W₀, it took 0.45 eV off the gap in the median, and up to 1.7."]}, "notes": ["The DFT code calculated the crystal as relaxed in r²SCAN, with no atom moved, in PBE0, which has 25% exact exchange at every range, with the rest of exchange and correlation from PBE."], "values": {"band_gap_by_PBE0_in_eV": 3.79}, "structure": {"cell": {"a": 6.212, "c": 14.819}, "sites": [["Ba", "2a", 0, 0, 0.25], ["Ba", "4d", "1/3", "2/3", 0.081], ["Bi", "4d", "1/3", "2/3", 0.3324], ["Te", "2b", 0, 0, 0], ["O", "6f", 0.4459, 0, 0.25], ["O", "12g", 0.0759, 0.2857, 0.9248]], "relaxed_in": "r²SCAN", "starting_structure": "a measured one from the Crystallography Open Database"}, "notes_on_the_results": {"notes": ["Band gap (PBE0): 3.79 eV, indirect, from a point near k = (0.01, 0.25, 0.11) to Γ. At their nearest, the two edges' k-points lie 0.30 Å⁻¹ apart. The least direct gap is 3.95 eV, at Γ. Spin–orbit coupling, which is left out, may narrow this gap. In our tests on 266 insulators with bismuth, pooled over methods from PBE and r²SCAN to hybrids and G₀W₀, it took 0.45 eV off the gap in the median, and up to 1.7. r²SCAN's own gap is 2.61 eV, and its least direct gap is 2.74 eV. Here k is in the reciprocal axes of the conventional cell."]}, "run_times": {"this_calculation": ["PBE0 single point with band energies (30 atoms, 36 k-points, bands at 6 k-points): 1.8 min on 16 vCPUs (Intel Xeon)."]}}